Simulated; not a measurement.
{"formula": "Na2CeYSe4", "space_group": "P2/m", "property": "relaxed structure and formation energy", "method": {"name": "r²SCAN+rVV10", "program": "dft"}, "notes": ["A learned potential took the relaxation's first steps, and DFT finished it. No distortion of lower symmetry was looked for, except any that an order of spins or orbitals brings, so the crystal may be unstable against one.", "The hull is built from a list of measured and predicted phases of these elements, in the same method. Most of those were relaxed by a learned potential and then loosely by DFT, which in a few left the potential's cell as it was.", "In our tests the cohesive energies of 22 transition metals missed by 0.4 eV per atom on average, and a compound carries its elements' errors in proportion.", "A label such as Na1 counts that element's sites, in the structure's order.", "The formation energy is relative to bcc Na, fcc Ce, hcp Y (ferromagnetic in r²SCAN+rVV10, unlike the real metal; the moments lower that metal by about 40 meV per Y atom) and trigonal Se.", "Our list of phases has no other structure of this formula, so none was compared.", "r²SCAN leaves the 4f electron of trivalent Ce at the Fermi level, which can make an insulator a metal. A partly filled 4f shell has several states in r²SCAN, and a calculation can end in one that is up to 0.1 eV per atom above the lowest.", "Beside the open 4f shell of trivalent Ce, Eu or Yb, the gap in r²SCAN+rVV10 usually opens at the 4f levels, and was 4 to 8 times too narrow in our tests on five oxides.", "r²SCAN+rVV10 can choose the wrong magnetic order, or give one to a crystal that really has none.", "The moment on Ce is the spin alone, without the orbital moment, which opposes the spin and is usually larger."], "caution": "Some of these results are doubtful; see the notes after them.", "values": {"formation_energy_eV_per_atom": -1.966, "energy_above_hull_meV_per_atom": 6, "cohesive_energy_eV_per_atom": 4.69, "band_gap_eV": 0.76, "gap_is_direct": true, "least_direct_gap_eV": 0.76, "density_g_per_cm3": 4.67, "volume_Å3_per_atom": 26.29, "magnetic_order": "ferromagnetic", "kind_of_order_is_decided_in_this_method": false, "net_moment_μB_per_formula_unit": 1.0, "dimensions_of_bonding": 3, "is_polar": false, "nearest_neighbours_Å": {"Y–Se": 2.88, "Ce–Se": 2.96, "Na–Se": 2.99}, "neighbours": {"Na1": "6 Se (4 at 3.06 and 2 at 3.07 Å) [NaSe₆ octahedron, angles 87 to 93°]", "Na2": "6 Se at 2.99 Å [NaSe₆ octahedron, angles 87 to 93°]", "Ce": "6 Se at 2.96 Å [CeSe₆ octahedron, angles 86 to 94°]", "Y": "6 Se (2 at 2.88 and 4 at 2.89 Å) [YSe₆ octahedron, angles 87 to 93°]", "Se1": "1 Y at 2.88 Å, 2 Ce at 2.96 Å and 3 Na (2 at 2.99 and 1 at 3.07 Å)", "Se2": "2 Y at 2.89 Å, 1 Ce at 2.96 Å and 3 Na (1 at 2.99 and 2 at 3.06 Å)"}, "lowest_mixture_of_other_formulas": [{"formula": "NaCeSe2", "space_group": "R-3m", "share_of_atoms": 0.5, "formation_energy_eV_per_atom": -1.948, "structure_is_from": "the Materials Project"}, {"formula": "NaYSe2", "space_group": "R-3m", "share_of_atoms": 0.5, "formation_energy_eV_per_atom": -1.995, "structure_is_from": "the Materials Project"}], "energy_above_that_mixture_meV_per_atom": 6}, "structure": {"cell": {"a": 7.291, "b": 4.205, "c": 7.276, "beta": 109.46}, "sites": [["Na", "1a", 0, 0, 0], ["Na", "1e", 0.5, 0.5, 0], ["Ce", "1f", 0, 0.5, 0.5], ["Y", "1g", 0.5, 0, 0.5], ["Se", "2m", 0.2549, 0, 0.7385], ["Se", "2n", 0.2631, 0.5, 0.2654]], "relaxed_in": "r²SCAN+rVV10", "before_relaxation": {"source": "a calculated one from the Alexandria database", "space_group": "P2/m", "cell": {"a": 7.321, "b": 4.228, "c": 7.396, "beta": 109.24}, "sites": [["Na", "1a", 0, 0, 0], ["Na", "1e", 0.5, 0.5, 0], ["Ce", "1f", 0, 0.5, 0.5], ["Y", "1g", 0.5, 0, 0.5], ["Se", "2m", 0.2518, 0, 0.7346], ["Se", "2n", 0.263, 0.5, 0.2687]]}}, "notes_on_the_results": {"notes": ["Another state ties with parallel spins, which are shown by convention.", "Through its 6 Se, Na1 shares edges with 6 Na, 4 Ce and 2 Y, and corners with 6 Y. Through its 6 Se, Na2 shares edges with 6 Na, 2 Ce and 4 Y, and corners with 6 Ce. Through its 6 Se, Ce shares edges with 6 Na, 2 Ce and 4 Y, and corners with 6 Na. Through its 6 Se, Y shares edges with 6 Na, 4 Ce and 2 Y, and corners with 6 Na.", "The magnetic order is undecided, since the lowest states are too close to rank with confidence.", "The magnetic order is in doubt, since the runs that ranked the orders may have filled the orbitals differently.", "The band gap is direct, at the zone-boundary point k = (0.5, 0.5, −0.5). Both edges of the gap belong to the majority spin. The valence bands are as high at the zone-boundary point k = (0.5, 0.5, 0), to within 0.01 eV. Here k is in the reciprocal axes of the conventional cell."], "on_the_method": {"known_error": "On compounds with a large volume per atom in our tests, it missed measured formation enthalpies by 0.06 eV per atom and volumes by 1.7% on average. Its competing phases and elements may have used any of our builds. Put on one zero, their energies agreed within 0.13 meV per atom in nine of ten, but about one magnetic run in fifty ended in another state."}}, "run_times": {"relaxation_and_ground_state": ["The learned potential PET-MAD, first guess at the structure, which DFT may not use (8 atoms): 10 s on 4 vCPUs (AMD EPYC).", "r²SCAN+rVV10 single point, 4 runs (8 atoms, spin-polarised): from 43 s (96 k-points, light settings) to 65 s (48 k-points) on 4 vCPUs (Intel Xeon), summing to 3.6 min.", "r²SCAN+rVV10 single point, 11 runs (spin-polarised): from 23 s (16 atoms, 48 k-points, light settings) to 4.5 min (8 atoms, 256 k-points) on 16 vCPUs (Intel Xeon), summing to 13 min.", "r²SCAN+rVV10 relaxation (8 atoms, 96 k-points, spin-polarised, 6 steps): 82 s on 16 vCPUs (AMD EPYC).", "r²SCAN+rVV10 single point (8 atoms, 96 k-points, light settings): 12 s on 4 vCPUs (Intel Xeon).", "r²SCAN+rVV10 single point with band energies, 2 runs (8 atoms, 200 k-points, spin-polarised): 41 s (bands at 40 k-points) and 50 s (bands at 185 k-points) on 16 vCPUs (Intel Xeon).", "Together these used 4.6 vCPU-hours."]}}